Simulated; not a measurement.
{"material": "amorphous Ho₂O₃ on InP", "family": "amorphous insulators on silicon, germanium and other cubic channels", "design": {"channel": "InP", "host": "Ho", "guest": null, "share": 0.4, "nitrogen": 0}, "what": "one periodic stack of amorphous Ho₂O₃ and InP(001), with two interfaces", "formula": "Ho54In48O93P40", "method": "A stack is periodic, with two abrupt interfaces on InP(001), and has no native oxide, interlayer, hydrogen or fixed charge. Both of the channel's faces end in In. The insulator has just enough extra anions to take the electrons of the faces' cut bonds. The insulator was melted and quenched between the faces by the learned potential PET-MAD, with every mass set to 25 u, under restraints that keep the channel whole, its back bonds free of anions, the anions apart and the film unpolarised. Then r²SCAN relaxed it for up to about eight steps at one k-point, with the channel's inner planes held, and lined up the two sides by the potentials at their atoms. The insulator's edges are medians over 6 cells of the glass alone, which PET-MAD quenched and r²SCAN relaxed. They are from PBE0 with 1/ε∞ of exact exchange, in one snapshot of PET-MAD's zero-point and 300 K vibrations. The channel's edges are HSE06's at r²SCAN's lattice, with the valence edge raised as spin–orbit coupling raises r²SCAN's. The code is our DFT code, but for the channel's lattice and spin–orbit shift and the glass's ε∞, which are VASP's.", "check_against_measurements": {"summary": "This method failed its check, against internal photoemission from one group on 12 channels and photoemission from seven groups on silicon. Between channels, a change in the insulator's conduction edge over the channel's valence edge was 0.68 eV off (root mean square), where 0.5 was allowed and predicting no change gives 0.70. A change of insulator was 0.69 eV off for electrons, against 0.64, and 0.87 for holes, against 0.92. Without silica, both were about twice as far off as predicting no change. Against internal photoemission, the conduction edges of insulators other than silica lay 0.5 eV too low on silicon, on average, and 0.5 eV too high on germanium. Barriers for holes were 0.7 eV too high on average, and Al₂O₃'s and HfO₂'s on silicon 0.9 to 2.3 eV too high. Nine of the alloy channels weren't compared, SiGe among them. The channel's gap, which the barrier for electrons subtracts, is unchecked, as are the density, the permittivity and the bonds.", "properties": {}}, "known_limit": "Where our DFT code holds a lanthanide's 4f shell in the core, it uses pslibrary's PAW files with an added f projector. That projector was set by agreement with VASP, so a repeat in VASP isn't wholly independent.", "caveats": ["The potential feels no long-range field, and it sets where the ions near the interface end up, and so the interface's dipole. Melting eight pairs again in r²SCAN moved their mean barriers by up to 0.7 eV, and the standard errors leave that out.", "A stack has a gap if r²SCAN gives it over 0.3 eV at its one k-point. The others are averaged in, and the mean is unsound if they are the majority.", "The learned potential treated Ho as Y. DFT has Ho with its 4f shell in the core, so the edges leave out any 4f levels.", "By our own rule, a cell is partly crystallised if its cations' strongest Bragg peak is over half a perfect crystal's. Glassy ones have 0.15 to 0.4 of it, and some lie between.", "The hybrid's gaps of these glasses can miss those of real films by about 2 eV either way. Silica's is 9.9 eV against a measured 8.9 (Afanas'ev and Stesmans, 2000)."], "this_stack": {"electron_barrier_ev": 1.593, "hole_barrier_ev": 2.322, "r2scan_gap_at_one_k_point_ev": 1.756}, "mean_of_all_stacks": {"electron_barrier_ev": 1.942, "hole_barrier_ev": 1.973, "percent_with_a_gap": 100.0}, "partly_crystallised": false, "strongest_bragg_peak_of_the_cations": 0.361, "mean_atom_of_the_channel_faces": {"bonds_to_insulator_anions": 2.625, "bonds_to_insulator_cations": 0.0, "bonds_along_the_face": 0.0, "share_with_under_four_bonds": 0.0}, "largest_force_left_ev_angstrom": 0.093, "quench_ps": 14.1, "structure_from_learned_potential": {"lattice_angstrom": [[11.81, 0.0, 0.0], [0.0, 11.81, 0.0], [0.0, 0.0, 32.523]], "sites_fractional": [["In", 0.0251, 0.0086, 0.4521], ["In", 0.2981, 0.2394, 0.4669], ["In", 0.0084, 0.4832, 0.4519], ["In", 0.2875, 0.7946, 0.4533], ["In", 0.5178, 0.0261, 0.4548], ["In", 0.7677, 0.2487, 0.4653], ["In", 0.5113, 0.5017, 0.4469], ["In", 0.7743, 0.7858, 0.4669], ["P", 0.144, 0.3616, 0.413], ["P", 0.3833, 0.13, 0.4058], ["P", 0.1358, 0.8758, 0.4066], ["P", 0.3772, 0.6364, 0.41], ["P", 0.6442, 0.3701, 0.41], ["P", 0.8854, 0.1317, 0.4116], ["P", 0.6391, 0.8804, 0.4127], ["P", 0.8812, 0.6341, 0.4155], ["In", 0.0066, 0.2559, 0.3645], ["In", 0.2566, 0.0073, 0.3616], ["In", 0.0009, 0.7495, 0.3636], ["In", 0.2503, 0.5008, 0.3653], ["In", 0.5081, 0.2578, 0.3629], ["In", 0.7574, 0.0062, 0.3649], ["In", 0.5096, 0.7587, 0.3646], ["In", 0.7575, 0.5063, 0.3648], ["P", 0.125, 0.125, 0.3177], ["P", 0.375, 0.375, 0.3177], ["P", 0.125, 0.625, 0.3177], ["P", 0.375, 0.875, 0.3177], ["P", 0.625, 0.125, 0.3177], ["P", 0.875, 0.375, 0.3177], ["P", 0.625, 0.625, 0.3177], ["P", 0.875, 0.875, 0.3177], ["In", 0.0, 0.0, 0.2723], ["In", 0.25, 0.25, 0.2723], ["In", 0.0, 0.5, 0.2723], ["In", 0.25, 0.75, 0.2723], ["In", 0.5, 0.0, 0.2723], ["In", 0.75, 0.25, 0.2723], ["In", 0.5, 0.5, 0.2723], ["In", 0.75, 0.75, 0.2723], ["P", 0.125, 0.375, 0.2269], ["P", 0.375, 0.125, 0.2269], ["P", 0.125, 0.875, 0.2269], ["P", 0.375, 0.625, 0.2269], ["P", 0.625, 0.375, 0.2269], ["P", 0.875, 0.125, 0.2269], ["P", 0.625, 0.875, 0.2269], ["P", 0.875, 0.625, 0.2269], ["In", 0.0, 0.25, 0.1816], ["In", 0.25, 0.0, 0.1816], ["In", 0.0, 0.75, 0.1816], ["In", 0.25, 0.5, 0.1816], ["In", 0.5, 0.25, 0.1816], ["In", 0.75, 0.0, 0.1816], ["In", 0.5, 0.75, 0.1816], ["In", 0.75, 0.5, 0.1816], ["P", 0.125, 0.125, 0.1362], ["P", 0.375, 0.375, 0.1362], ["P", 0.125, 0.625, 0.1362], ["P", 0.375, 0.875, 0.1362], ["P", 0.625, 0.125, 0.1362], ["P", 0.875, 0.375, 0.1362], ["P", 0.625, 0.625, 0.1362], ["P", 0.875, 0.875, 0.1362], ["In", 0.9944, 0.0066, 0.0877], ["In", 0.251, 0.2506, 0.0899], ["In", 0.9947, 0.5038, 0.0913], ["In", 0.2521, 0.7483, 0.0913], ["In", 0.504, 0.9978, 0.0887], ["In", 0.7511, 0.2457, 0.087], ["In", 0.4997, 0.4949, 0.0899], ["In", 0.7456, 0.7548, 0.0914], ["P", 0.1074, 0.3658, 0.0483], ["P", 0.3766, 0.121, 0.0416], ["P", 0.1286, 0.8735, 0.0444], ["P", 0.361, 0.6113, 0.0461], ["P", 0.6061, 0.3545, 0.0425], ["P", 0.869, 0.121, 0.0365], ["P", 0.629, 0.8729, 0.0405], ["P", 0.8645, 0.6277, 0.0446], ["In", 0.9912, 0.2605, 0.9891], ["In", 0.2346, 0.0159, 0.9981], ["In", 0.9859, 0.7625, 0.0026], ["In", 0.218, 0.4804, 0.9975], ["In", 0.4736, 0.2302, 0.9824], ["In", 0.7645, 0.9668, 0.9848], ["In", 0.4972, 0.7304, 0.006], ["In", 0.7243, 0.4981, 0.006], ["O", 0.5872, 0.3434, 0.8277], ["Ho", 0.7797, 0.0129, 0.5298], ["O", 0.6924, 0.1428, 0.5719], ["Ho", 0.1219, 0.8716, 0.7216], ["O", 0.0735, 0.1087, 0.5915], ["O", 0.846, 0.2224, 0.776], ["O", 0.871, 0.9566, 0.8849], ["O", 0.363, 0.6708, 0.6285], ["O", 0.011, 0.9859, 0.7605], ["O", 0.6786, 0.0834, 0.947], ["Ho", 0.7793, 0.838, 0.6866], ["O", 0.0173, 0.5624, 0.7571], ["Ho", 0.1723, 0.1519, 0.8171], ["O", 0.033, 0.5088, 0.6446], ["O", 0.283, 0.5826, 0.9511], ["O", 0.8084, 0.387, 0.889], ["O", 0.6054, 0.61, 0.4865], ["O", 0.7506, 0.1743, 0.8673], ["Ho", 0.228, 0.2674, 0.9321], ["O", 0.9652, 0.822, 0.6872], ["O", 0.3167, 0.7676, 0.8738], ["O", 0.8292, 0.4943, 0.572], ["Ho", 0.8188, 0.2976, 0.5621], ["Ho", 0.9445, 0.4934, 0.9254], ["Ho", 0.5386, 0.2227, 0.5385], ["Ho", 0.7556, 0.5176, 0.5087], ["Ho", 0.6894, 0.9966, 0.885], ["Ho", 0.9625, 0.5996, 0.8237], ["O", 0.3844, 0.1498, 0.9268], ["O", 0.744, 0.0197, 0.7106], ["Ho", 0.6283, 0.8331, 0.7938], ["O", 0.8264, 0.6241, 0.8827], ["O", 0.879, 0.3965, 0.4828], ["O", 0.2076, 0.2387, 0.6523], ["O", 0.3843, 0.4187, 0.6412], ["O", 0.206, 0.808, 0.5109], ["Ho", 0.9329, 0.3852, 0.7547], ["O", 0.4164, 0.9632, 0.6665], ["O", 0.9329, 0.9048, 0.967], ["Ho", 0.392, 0.9523, 0.8928], ["O", 0.0935, 0.5598, 0.5041], ["O", 0.678, 0.3417, 0.5184], ["O", 0.9164, 0.8989, 0.4875], ["O", 0.8319, 0.4932, 0.7079], ["Ho", 0.7943, 0.4809, 0.6405], ["O", 0.8864, 0.1671, 0.5172], ["O", 0.0077, 0.3292, 0.5752], ["Ho", 0.7455, 0.2566, 0.9325], ["O", 0.7301, 0.8449, 0.9338], ["O", 0.6524, 0.1119, 0.4865], ["O", 0.5165, 0.0768, 0.8533], ["O", 0.1522, 0.6149, 0.8286], ["Ho", 0.5319, 0.3539, 0.6735], ["O", 0.277, 0.9933, 0.8397], ["O", 0.1555, 0.0714, 0.4915], ["O", 0.1595, 0.6728, 0.6972], ["O", 0.0158, 0.4514, 0.8636], ["O", 0.9679, 0.7848, 0.8305], ["Ho", 0.9095, 0.1017, 0.724], ["O", 0.561, 0.8362, 0.8629], ["O", 0.5303, 0.1788, 0.7592], ["Ho", 0.9144, 0.9594, 0.8188], ["O", 0.2055, 0.9179, 0.5933], ["Ho", 0.2272, 0.7526, 0.9333], ["O", 0.1435, 0.259, 0.873], ["O", 0.3493, 0.2488, 0.8208], ["O", 0.1273, 0.1318, 0.9667], ["Ho", 0.0277, 0.7443, 0.5109], ["O", 0.3538, 0.1342, 0.5815], ["Ho", 0.0247, 0.0264, 0.9179], ["Ho", 0.4749, 0.5378, 0.5948], ["Ho", 0.202, 0.4226, 0.844], ["O", 0.0052, 0.2638, 0.7075], ["O", 0.592, 0.698, 0.5841], ["Ho", 0.0313, 0.5173, 0.5767], ["O", 0.4163, 0.1271, 0.5001], ["O", 0.5606, 0.4404, 0.7316], ["O", 0.2688, 0.931, 0.9445], ["Ho", 0.0121, 0.2376, 0.6376], ["Ho", 0.773, 0.7506, 0.5809], ["O", 0.4531, 0.7843, 0.9465], ["Ho", 0.2786, 0.485, 0.5161], ["Ho", 0.4332, 0.6454, 0.8385], ["O", 0.7314, 0.9822, 0.812], ["O", 0.1043, 0.3204, 0.7878], ["O", 0.5915, 0.6394, 0.8034], ["O", 0.3452, 0.3591, 0.9781], ["Ho", 0.022, 0.9454, 0.6204], ["O", 0.1351, 0.9897, 0.6731], ["O", 0.4172, 0.8893, 0.4818], ["O", 0.9319, 0.1994, 0.9274], ["O", 0.091, 0.3918, 0.9538], ["Ho", 0.3075, 0.9928, 0.5339], ["Ho", 0.1897, 0.2725, 0.7217], ["Ho", 0.9442, 0.2652, 0.8631], ["O", 0.6169, 0.4664, 0.6334], ["O", 0.5064, 0.9313, 0.7621], ["Ho", 0.2523, 0.7418, 0.5759], ["Ho", 0.4564, 0.3637, 0.7809], ["Ho", 0.6975, 0.4923, 0.8533], ["O", 0.8151, 0.6774, 0.6439], ["O", 0.5853, 0.1796, 0.6639], ["Ho", 0.9082, 0.7851, 0.9058], ["O", 0.219, 0.7859, 0.7715], ["O", 0.3806, 0.6291, 0.5379], ["Ho", 0.1686, 0.8125, 0.835], ["Ho", 0.9765, 0.6307, 0.6912], ["O", 0.5613, 0.3231, 0.9338], ["O", 0.0575, 0.7127, 0.5745], ["O", 0.6494, 0.9096, 0.645], ["O", 0.3846, 0.3991, 0.4709], ["Ho", 0.2377, 0.5362, 0.6577], ["Ho", 0.2755, 0.0501, 0.6372], ["Ho", 0.2932, 0.3082, 0.5929], ["O", 0.3493, 0.5103, 0.8034], ["O", 0.8461, 0.6825, 0.5187], ["O", 0.3397, 0.3919, 0.8919], ["O", 0.6847, 0.8502, 0.5209], ["Ho", 0.7349, 0.0992, 0.6355], ["O", 0.5368, 0.5673, 0.8851], ["O", 0.8217, 0.2881, 0.6296], ["O", 0.2594, 0.1278, 0.755], ["O", 0.2551, 0.4466, 0.7186], ["O", 0.4404, 0.3769, 0.5592], ["O", 0.0164, 0.6664, 0.9483], ["O", 0.8505, 0.9217, 0.5863], ["O", 0.0185, 0.0894, 0.8479], ["Ho", 0.6061, 0.725, 0.9175], ["Ho", 0.4423, 0.4855, 0.939], ["O", 0.2182, 0.3028, 0.5233], ["Ho", 0.6844, 0.1763, 0.8045], ["Ho", 0.5175, 0.7578, 0.5225], ["Ho", 0.2042, 0.5982, 0.7603], ["O", 0.9151, 0.0799, 0.6551], ["Ho", 0.4877, 0.8279, 0.6272], ["Ho", 0.4078, 0.0639, 0.7931], ["Ho", 0.6926, 0.5644, 0.7497], ["Ho", 0.4681, 0.2499, 0.8762], ["O", 0.4159, 0.8633, 0.5678], ["O", 0.0901, 0.8511, 0.8984], ["O", 0.7211, 0.748, 0.7401], ["O", 0.8406, 0.3946, 0.9726], ["O", 0.5979, 0.5957, 0.9727], ["O", 0.8089, 0.4943, 0.7978], ["Ho", 0.5531, 0.0365, 0.7062], ["O", 0.2185, 0.4967, 0.5846], ["Ho", 0.0671, 0.192, 0.5332]]}, "structure_after_r2scan": {"lattice_angstrom": [[11.81, 0.0, 0.0], [0.0, 11.81, 0.0], [0.0, 0.0, 32.523]], "sites_fractional": [["In", 0.0174, 0.0068, 0.4545], ["In", 0.2885, 0.2392, 0.4694], ["In", 0.9989, 0.4831, 0.4531], ["In", 0.2792, 0.7947, 0.4552], ["In", 0.5081, 0.0267, 0.4566], ["In", 0.7608, 0.2493, 0.4659], ["In", 0.5023, 0.5014, 0.45], ["In", 0.7651, 0.7887, 0.469], ["P", 0.138, 0.3623, 0.4145], ["P", 0.3762, 0.1322, 0.4072], ["P", 0.1301, 0.8774, 0.4077], ["P", 0.3721, 0.6368, 0.4113], ["P", 0.637, 0.3719, 0.4115], ["P", 0.8812, 0.1317, 0.4129], ["P", 0.6326, 0.8823, 0.414], ["P", 0.8754, 0.6363, 0.4166], ["In", 0.0048, 0.2541, 0.3651], ["In", 0.2543, 0.0055, 0.3623], ["In", 0.9989, 0.7478, 0.3643], ["In", 0.2478, 0.4992, 0.3661], ["In", 0.5053, 0.256, 0.3637], ["In", 0.7551, 0.004, 0.3657], ["In", 0.5071, 0.7566, 0.3655], ["In", 0.7547, 0.5049, 0.3657], ["P", 0.125, 0.125, 0.3177], ["P", 0.375, 0.375, 0.3177], ["P", 0.125, 0.625, 0.3177], ["P", 0.375, 0.875, 0.3177], ["P", 0.625, 0.125, 0.3177], ["P", 0.875, 0.375, 0.3177], ["P", 0.625, 0.625, 0.3177], ["P", 0.875, 0.875, 0.3177], ["In", 0.0, 0.0, 0.2723], ["In", 0.25, 0.25, 0.2723], ["In", 0.0, 0.5, 0.2723], ["In", 0.25, 0.75, 0.2723], ["In", 0.5, 0.0, 0.2723], ["In", 0.75, 0.25, 0.2723], ["In", 0.5, 0.5, 0.2723], ["In", 0.75, 0.75, 0.2723], ["P", 0.125, 0.375, 0.2269], ["P", 0.375, 0.125, 0.2269], ["P", 0.125, 0.875, 0.2269], ["P", 0.375, 0.625, 0.2269], ["P", 0.625, 0.375, 0.2269], ["P", 0.875, 0.125, 0.2269], ["P", 0.625, 0.875, 0.2269], ["P", 0.875, 0.625, 0.2269], ["In", 0.0, 0.25, 0.1816], ["In", 0.25, 0.0, 0.1816], ["In", 0.0, 0.75, 0.1816], ["In", 0.25, 0.5, 0.1816], ["In", 0.5, 0.25, 0.1816], ["In", 0.75, 0.0, 0.1816], ["In", 0.5, 0.75, 0.1816], ["In", 0.75, 0.5, 0.1816], ["P", 0.125, 0.125, 0.1362], ["P", 0.375, 0.375, 0.1362], ["P", 0.125, 0.625, 0.1362], ["P", 0.375, 0.875, 0.1362], ["P", 0.625, 0.125, 0.1362], ["P", 0.875, 0.375, 0.1362], ["P", 0.625, 0.625, 0.1362], ["P", 0.875, 0.875, 0.1362], ["In", 0.9952, 0.0058, 0.0863], ["In", 0.2502, 0.2514, 0.089], ["In", 0.9944, 0.5039, 0.0911], ["In", 0.2517, 0.7492, 0.0899], ["In", 0.5021, 0.9986, 0.0877], ["In", 0.7504, 0.2456, 0.0862], ["In", 0.4993, 0.495, 0.0898], ["In", 0.7448, 0.7549, 0.0908], ["P", 0.1029, 0.3632, 0.0473], ["P", 0.3757, 0.1246, 0.0396], ["P", 0.1294, 0.8743, 0.0409], ["P", 0.3588, 0.607, 0.0456], ["P", 0.6039, 0.3547, 0.0418], ["P", 0.8672, 0.1197, 0.0353], ["P", 0.6254, 0.8712, 0.0392], ["P", 0.8642, 0.6277, 0.0446], ["In", 0.9836, 0.2626, 0.9867], ["In", 0.2361, 0.0191, 0.994], ["In", 0.98, 0.7652, 0.0003], ["In", 0.2094, 0.4805, 0.9966], ["In", 0.4673, 0.239, 0.9804], ["In", 0.7579, 0.9677, 0.9833], ["In", 0.502, 0.7187, 0.0055], ["In", 0.7245, 0.4976, 0.0055], ["O", 0.5775, 0.349, 0.826], ["Ho", 0.7658, 0.0163, 0.5314], ["O", 0.6798, 0.147, 0.5723], ["Ho", 0.0995, 0.8727, 0.7212], ["O", 0.0531, 0.1093, 0.5931], ["O", 0.8313, 0.2286, 0.7762], ["O", 0.8632, 0.9597, 0.884], ["O", 0.347, 0.6737, 0.6293], ["O", 0.9906, 0.9869, 0.7588], ["O", 0.673, 0.0864, 0.9453], ["Ho", 0.7629, 0.8445, 0.6863], ["O", 0.0024, 0.5678, 0.7572], ["Ho", 0.1624, 0.1594, 0.8163], ["O", 0.0192, 0.515, 0.6444], ["O", 0.2664, 0.5861, 0.9502], ["O", 0.7999, 0.3893, 0.8872], ["O", 0.593, 0.6098, 0.4906], ["O", 0.7417, 0.1783, 0.8662], ["Ho", 0.2195, 0.2736, 0.9293], ["O", 0.9468, 0.8242, 0.6862], ["O", 0.3163, 0.7738, 0.8693], ["O", 0.8171, 0.4944, 0.573], ["Ho", 0.8072, 0.2999, 0.5628], ["Ho", 0.9348, 0.4922, 0.9239], ["Ho", 0.5298, 0.2297, 0.5381], ["Ho", 0.746, 0.5193, 0.51], ["Ho", 0.6845, 0.9995, 0.8843], ["Ho", 0.9507, 0.6039, 0.8232], ["O", 0.3745, 0.1586, 0.9215], ["O", 0.7302, 0.0246, 0.7111], ["Ho", 0.6136, 0.8442, 0.7931], ["O", 0.8124, 0.6286, 0.8795], ["O", 0.8683, 0.3992, 0.4844], ["O", 0.1896, 0.2416, 0.6527], ["O", 0.3698, 0.4228, 0.6427], ["O", 0.1935, 0.8081, 0.5121], ["Ho", 0.9174, 0.3906, 0.7544], ["O", 0.3979, 0.9686, 0.6655], ["O", 0.9265, 0.9089, 0.9648], ["Ho", 0.3884, 0.974, 0.8861], ["O", 0.0828, 0.56, 0.5057], ["O", 0.6678, 0.3457, 0.5195], ["O", 0.9069, 0.9001, 0.4905], ["O", 0.8183, 0.4994, 0.7077], ["Ho", 0.778, 0.4853, 0.6406], ["O", 0.8756, 0.1685, 0.519], ["O", 0.9944, 0.3302, 0.5764], ["Ho", 0.736, 0.2593, 0.93], ["O", 0.7233, 0.8458, 0.9322], ["O", 0.643, 0.115, 0.4881], ["O", 0.509, 0.0918, 0.8484], ["O", 0.1403, 0.6195, 0.8279], ["Ho", 0.5182, 0.3592, 0.6744], ["O", 0.2685, 0.0046, 0.8367], ["O", 0.1459, 0.0727, 0.4944], ["O", 0.1404, 0.6772, 0.6969], ["O", 0.004, 0.4554, 0.8612], ["O", 0.9616, 0.7895, 0.8326], ["Ho", 0.8927, 0.1074, 0.7245], ["O", 0.5566, 0.853, 0.864], ["O", 0.517, 0.1914, 0.7572], ["Ho", 0.9049, 0.9619, 0.8184], ["O", 0.1885, 0.92, 0.5946], ["Ho", 0.2497, 0.762, 0.9312], ["O", 0.1329, 0.2659, 0.8709], ["O", 0.3377, 0.2576, 0.8196], ["O", 0.1259, 0.1309, 0.962], ["Ho", 0.0172, 0.7418, 0.5122], ["O", 0.3275, 0.1344, 0.5822], ["Ho", 0.0138, 0.0279, 0.9167], ["Ho", 0.4587, 0.5413, 0.5966], ["Ho", 0.1901, 0.4277, 0.8414], ["O", 0.988, 0.2694, 0.7076], ["O", 0.5765, 0.7046, 0.586], ["Ho", 0.0182, 0.5171, 0.5774], ["O", 0.4077, 0.1278, 0.5028], ["O", 0.5494, 0.4501, 0.7312], ["O", 0.2984, 0.9345, 0.9436], ["Ho", 0.9957, 0.2392, 0.6381], ["Ho", 0.7576, 0.7538, 0.5812], ["O", 0.4444, 0.7467, 0.945], ["Ho", 0.2658, 0.4854, 0.5185], ["Ho", 0.4221, 0.6422, 0.8362], ["O", 0.7229, 0.9864, 0.8118], ["O", 0.0902, 0.3267, 0.7866], ["O", 0.5768, 0.6522, 0.8018], ["O", 0.3384, 0.3647, 0.9746], ["Ho", 0.0041, 0.9493, 0.6218], ["O", 0.1157, 0.9916, 0.6738], ["O", 0.407, 0.8903, 0.4843], ["O", 0.9232, 0.202, 0.9251], ["O", 0.0817, 0.3931, 0.9519], ["Ho", 0.2955, 0.9958, 0.5352], ["Ho", 0.1709, 0.2808, 0.7212], ["Ho", 0.9343, 0.2669, 0.8615], ["O", 0.6016, 0.4713, 0.6345], ["O", 0.4963, 0.9445, 0.7612], ["Ho", 0.2382, 0.7463, 0.5765], ["Ho", 0.4479, 0.3686, 0.7797], ["Ho", 0.6901, 0.4946, 0.8525], ["O", 0.7975, 0.6808, 0.6439], ["O", 0.5742, 0.1864, 0.6641], ["Ho", 0.9003, 0.7864, 0.9047], ["O", 0.1973, 0.7898, 0.7711], ["O", 0.3679, 0.6298, 0.5401], ["Ho", 0.1588, 0.8121, 0.8354], ["Ho", 0.9594, 0.6341, 0.6906], ["O", 0.5528, 0.3305, 0.9315], ["O", 0.0472, 0.7111, 0.5749], ["O", 0.6258, 0.9199, 0.6487], ["O", 0.3777, 0.398, 0.4754], ["Ho", 0.2199, 0.5407, 0.6574], ["Ho", 0.2547, 0.0524, 0.6377], ["Ho", 0.2807, 0.3105, 0.5946], ["O", 0.3358, 0.5132, 0.801], ["O", 0.834, 0.6845, 0.5211], ["O", 0.3292, 0.403, 0.8896], ["O", 0.671, 0.8531, 0.5226], ["Ho", 0.7212, 0.1048, 0.6358], ["O", 0.5292, 0.568, 0.8822], ["O", 0.8072, 0.2919, 0.63], ["O", 0.2455, 0.1397, 0.7541], ["O", 0.2324, 0.454, 0.7174], ["O", 0.4291, 0.3779, 0.5622], ["O", 0.98, 0.6618, 0.9476], ["O", 0.8284, 0.9257, 0.5895], ["O", 0.0095, 0.0918, 0.8465], ["Ho", 0.6022, 0.7248, 0.914], ["Ho", 0.4311, 0.4975, 0.9371], ["O", 0.2059, 0.305, 0.5257], ["Ho", 0.6698, 0.1773, 0.8044], ["Ho", 0.5042, 0.7583, 0.5245], ["Ho", 0.1865, 0.6042, 0.7593], ["O", 0.8991, 0.0843, 0.6562], ["Ho", 0.469, 0.831, 0.6283], ["Ho", 0.3955, 0.0793, 0.7894], ["Ho", 0.6791, 0.5734, 0.7495], ["Ho", 0.4577, 0.2632, 0.8739], ["O", 0.3996, 0.864, 0.5691], ["O", 0.092, 0.8544, 0.9011], ["O", 0.705, 0.7572, 0.7396], ["O", 0.8343, 0.391, 0.9706], ["O", 0.6024, 0.5929, 0.9703], ["O", 0.7949, 0.5034, 0.7964], ["Ho", 0.5402, 0.0387, 0.7032], ["O", 0.2044, 0.4947, 0.5858], ["Ho", 0.0554, 0.1931, 0.5355]]}, "definitions": "The barrier for holes is the channel's valence edge less the insulator's, and that for electrons is the insulator's conduction edge less the channel's. By our own rule, the glass's valence edge passes over one filled level for every 20 anions, which in oxides usually puts it 0.2 to 0.7 eV under the highest, and with nitrogen can put it further. Its conduction edge passes over up to as many empty levels that are spread over fewer than ten atoms.", "run_times": ["r²SCAN and HSE06 on the channel's crystal in our DFT code (8 atoms): 28 s on 16 vCPUs (AMD EPYC).", "melt, quench and vibrations of the glass with PET-MAD, 6 runs (95 atoms): 888 to 1,069 s each on 4 vCPUs (Intel Xeon).", "r²SCAN relaxation of the glass in our DFT code, 6 runs (95 atoms): 86 to 418 s each on 16 vCPUs (AMD EPYC).", "levels of the glass in our DFT code, once with HSE06 and twice with dielectric-dependent PBE0, 6 runs (95 atoms): 182 to 625 s each on 16 vCPUs (AMD EPYC, Intel Xeon).", "melt and quench of the insulator on the channel with PET-MAD, 10 runs (235 atoms): 545 to 1,820 s each on 16 vCPUs (AMD EPYC, Intel Xeon).", "r²SCAN relaxation of the stack in our DFT code, 10 runs (235 atoms): 311 to 745 s each on 16 vCPUs (AMD EPYC, Intel Xeon)."]}